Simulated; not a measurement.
{"formula": "Mg3Rh2In", "space_group": "Cmmm", "property": "optical response and colour of a metal", "method": {"name": "r²SCAN", "program": "dft", "known_error": "In our tests on 21 metals, its reflectance near 633 nm missed the measured one by 4 percentage points in the median, but by 19 to 28 in copper, TiN and AuAl₂, and in an earlier test by 38 in VN."}, "notes": ["The spectrum is that of independent particles, without local fields or spin–orbit coupling. The free electrons' damping isn't calculated, but taken as 0.1 eV. The transitions between bands are smeared by 0.1 eV, and their lifetimes, which would smooth peaks and dips, are left out.", "A reflectance is a flat surface's at normal incidence, and the colour is that of its mirror reflection in daylight. They and ε are means over polarisations. The film is free-standing and has that mean ε, and the sunlight is AM1.5G. The sphere is far smaller than the wavelength, and a value for a range is a mean over photon energy. The dip is the lowest clear local minimum from 390 to 750 nm, and its place is only rough.", "The lowest plasmon is taken as the first energy at which ε₁ rises through zero with an ε₂ under 2, or under 5 if that zero is sharp. The strongest peak of energy loss can lie far higher. Over 8 eV ε₁ often grazes zero, so the plasmon can be many eV wide, and another zero could have counted. Its energy hasn't been tested against measurement."], "structure": {"cell": {"a": 4.535, "b": 13.76, "c": 3.262}, "sites": [["Mg", "2a", 0, 0, 0], ["Mg", "4j", 0, 0.1844, 0.5], ["Rh", "4i", 0, 0.3439, 0], ["In", "2c", 0.5, 0, 0.5]], "relaxed_in": "r²SCAN", "starting_structure": "a calculated one from the Alexandria database"}, "values": {"unscreened_plasma_energy_of_free_electrons_eV": 4.73, "least_unscreened_plasma_energy_over_polarisations_eV": 3.39, "polarisation_of_plasmon_and_onset": "along b", "lowest_plasmon_eV": 13.52, "interband_onset_eV": null, "reflectance_percent": {"450 nm": 40, "550 nm": 50, "633 nm": 54, "650 nm": 54}, "permittivity_at_633_nm": {"ε1": -3.4, "ε2": 14}, "dip_in_reflectance": {"wavelength_nm": 420, "reflectance_percent": 39}, "interband_ε2": {"0.5 eV": 53, "0.75 eV": 37, "1 eV": 28, "1.25 eV": 23, "1.5 eV": 17, "2 eV": 13, "3 eV": 10, "5 eV": 7.2}, "plasmonic_quality_−ε1/ε2_at_633_nm": 0.24, "colour_CIELAB": {"L*": 76, "a*": -1, "b*": 11, "C*": 11}, "sunlight_absorbed_by_an_opaque_piece_percent": 42, "daylight_through_a_10_nm_film_percent": 36, "width_of_hyperbolic_range_eV": 0.0, "absorption_of_a_small_sphere_in_water_um2_per_um3": {"400 to 700 nm": 22, "700 to 1350 nm": 6.3}, "mean_interband_ε2_from_800_to_2500_nm": 30}, "ground_state": {"method": "r²SCAN", "program": "dft", "energy_above_hull_meV_per_atom": 86, "magnetic_order": "none"}, "notes_on_the_results": {"notes": ["The free electrons' plasma energy is 4.73 eV (5.1 along a, 5.4 along b and 3.4 along c). The plasmon is given for light polarised along b, where the crystal conducts best. That polarisation's ε₁ first rises through zero at 2.52 eV, but with an ε₂ of 8.5 that is too damped to count as a plasmon. The lowest zero that is sharp, or has little loss, is the plasmon at 13.52 eV.", "Up to 8 eV, the mean ε₂ of the transitions between bands has a local peak of 13 at 3.5 eV. For light polarised along b, the ε₂ of the transitions between bands is already over 1 at 0.3 eV, the lowest energy that is looked at, so no onset is given. A clear window, in which it stays under 1 just above the plasmon, is looked for only where the plasmon lies under 5 eV.", "At 633 nm, by axis, ε is −7.9 + 14i along a, −3.5 + 13i along b and 1.1 + 15i along c. Depending on the polarisation, it reflects 62% along a, 53% along b and 48% along c, a contrast of 14 points.", "Between 0.5 and 5 eV, a small sphere of it in water absorbs with its most prominent peak at 2.68 eV, where its cross-section for each volume is 29 μm² per μm³ and ε is −3.0 + 6.3i for the polarisation that absorbs most. By 5 eV that cross-section has risen further, to 73. The sphere's plasmon needs ε₁ near −3.5 and a small ε₂.", "From 1.59 eV to 2.92 eV, ε₁ is negative for one polarisation and positive for another, and that is the widest of several such stretches. But to count as hyperbolic it has to be larger in size than ε₂ in both, and no such range is 0.05 eV wide. Within that stretch it comes nearest at 2.72 eV, where ε is −2.4 + 6.3i along a, 2.2 + 10i along b and 4.0 + 11i along c."]}, "run_times": {"this_property": ["r²SCAN single point with independent-particle optics (6 atoms, 560 k-points, 140-point k-mesh for the optics, 81 bands, k·p interpolation between the k-points): 25 s on 4 vCPUs (AMD EPYC)."]}}